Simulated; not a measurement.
{"formula": "Li6Gd(BO3)3", "space_group": "P2_1/c", "property": "phonon spectrum", "method": {"name": "harmonic phonons by finite displacements in r²SCAN", "program": "The DFT code for the forces and phonopy 4.13 for the interpolation, with our own scripts for the force constants and sums", "known_error": "In our tests of r²SCAN on magnetic insulators, mostly with a U, the highest optical frequency at Γ, without any longitudinal shift, was typically 1% from the measured one and at worst 35% (17 crystals), and the entropy, which lacks the spins' part, up to 22% too low (4)."}, "notes": ["The force constants are from frozen waves at 8 distinct wavevectors, on a superlattice that is at least 13 Å across.", "The LO–TO splitting is from Born charges and ε∞ found by perturbation theory with PBEsol, on the crystal as relaxed in PBEsol, so the longitudinal modes and the highest frequency are less sure than the rest.", "The optical frequencies at Γ are without the shift of the longitudinal modes.", "The sums over the modes are given whether or not the crystal survives to each temperature, and leave out anharmonicity, thermal expansion and the spins' part.", "An instability between the calculated wavevectors could be missed, as could a weak one to a uniform strain.", "The Debye temperature is that of a Debye spectrum with the same mean frequency, and can lie far from the usual one, which rests on the sound waves.", "The dispersion's lines are in the reciprocal axes of the conventional cell, and run from Γ up to the wave that doubles the primitive cell. A point with * is interpolated, which is least sure for the lowest branches, and can make a real mode imaginary. At ζ = 0 the longitudinal modes have their shift for that direction. Only the lowest and the highest modes are listed, and … stands for the rest.", "Wavevectors q are in the reciprocal axes of the conventional cell.", "The remaining notes are on the crystal's structure and ground state.", "The gap in r²SCAN is typically 20 to 30% too narrow, by our tests.", "r²SCAN can choose the wrong magnetic order, or give one to a crystal that really has none."], "caution": "The crystal's structure or ground state is in some doubt; see the notes after the results.", "values": {"has_imaginary_modes": false, "highest_frequency_cm-1": 1424, "optical_frequencies_at_gamma_cm-1": [59, 70, 76, 88, 92, 96, 102, 107, 112, 115, 120, 120, 125, 131, 133, 143, 145, 153, 154, 157, 159, 161, 169, 169, 174, 180, 182, 183, 187, 187, 188, 191, 197, 200, 203, 203, 205, 206, 207, 209, 216, 217, 218, 220, 220, 221, 223, 224, 227, 227, 228, 229, 234, 238, 241, 244, 245, 246, 251, 253, 254, 258, 258, 260, 260, 264, 265, 268, 268, 270, 273, 276, 278, 279, 280, 283, 289, 291, 297, 298, 301, 302, 302, 305, 305, 308, 315, 315, 318, 319, 320, 332, 332, 334, 335, 336, 342, 345, 347, 352, 355, 356, 356, 368, 370, 373, 374, 387, 393, 401, 411, 412, 412, 416, 416, 418, 421, 423, 426, 427, 433, 433, 434, 435, 438, 441, 441, 442, 444, 450, 460, 461, 461, 462, 463, 477, 497, 502, 510, 515, 517, 519, 524, 526, 528, 533, 562, 565, 572, 576, 576, 580, 584, 600, 601, 602, 610, 610, 617, 618, 624, 624, 625, 629, 630, 636, 642, 643, 646, 646, 651, 654, 657, 666, 673, 687, 689, 730, 731, 733, 734, 746, 746, 747, 747, 760, 760, 762, 763, 936, 937, 937, 938, 942, 945, 946, 949, 959, 960, 961, 963, 1192, 1194, 1220, 1224, 1225, 1228, 1228, 1235, 1251, 1273, 1280, 1283, 1316, 1317, 1319, 1323, 1329, 1330, 1352, 1358, 1363, 1417, 1420, 1422], "highest_longitudinal_frequency_at_gamma_cm-1": 1424, "frequencies_at_zone_boundary_cm-1": {"q = (0, 1/2, 0)": [34, 34, 41, 41, 62, 62, 95, 95, 103, 103, 112, 112, 113, 113, 117, 117, 133, 133, 145, 145, 151, 151, 160, 160, 162, 162, 177, 177, 179, 179, 187, 187, 192, 192, 196, 196, 198, 198, 205, 205, 207, 207, 215, 215, 216, 216, 221, 221, 222, 222, 224, 224, 230, 230, 232, 232, 240, 240, 244, 244, 248, 248, 250, 250, 258, 258, 267, 267, 269, 269, 269, 269, 275, 275, 280, 280, 284, 284, 287, 287, 293, 293, 295, 295, 303, 303, 304, 304, 311, 311, 315, 315, 323, 323, 329, 329, 334, 334, 338, 338, 347, 347, 355, 355, 367, 367, 370, 370, 370, 370, 393, 393, 408, 408, 413, 413, 417, 417, 420, 420, 422, 422, 431, 431, 436, 436, 437, 437, 441, 441, 443, 443, 452, 452, 461, 461, 473, 473, 495, 495, 508, 508, 516, 516, 526, 526, 530, 530, 564, 564, 567, 567, 582, 582, 588, 588, 601, 601, 605, 605, 614, 614, 622, 622, 626, 626, 629, 629, 639, 639, 644, 644, 650, 650, 655, 655, 669, 669, 692, 692, 730, 730, 734, 734, 746, 746, 747, 747, 760, 760, 763, 763, 936, 936, 938, 938, 943, 943, 948, 948, 959, 959, 963, 963, 1193, 1193, 1222, 1222, 1228, 1228, 1235, 1235, 1272, 1272, 1282, 1282, 1316, 1316, 1327, 1327, 1328, 1328, 1361, 1361, 1418, 1418, 1424, 1424], "q = (1/2, 0, 0)": [53, 71, 73, 84, 84, 91, 95, 99, 103, 108, 111, 112, 120, 123, 130, 133, 134, 139, 140, 141, 146, 148, 152, 154, 154, 155, 163, 168, 174, 174, 179, 182, 183, 185, 186, 190, 191, 198, 198, 201, 207, 209, 210, 210, 216, 217, 218, 224, 225, 226, 230, 230, 232, 234, 235, 237, 240, 242, 245, 247, 251, 254, 256, 259, 259, 261, 262, 263, 265, 268, 273, 275, 276, 276, 279, 280, 284, 285, 288, 289, 290, 295, 296, 297, 300, 304, 305, 308, 309, 312, 317, 319, 319, 326, 327, 328, 334, 334, 334, 335, 338, 345, 350, 351, 356, 366, 366, 373, 376, 382, 388, 388, 404, 406, 408, 409, 412, 414, 414, 419, 420, 422, 425, 428, 430, 435, 436, 440, 443, 444, 455, 456, 458, 460, 466, 474, 475, 477, 488, 491, 503, 505, 506, 508, 512, 522, 528, 539, 541, 566, 574, 575, 577, 579, 596, 599, 600, 602, 605, 608, 610, 611, 615, 616, 621, 627, 627, 630, 636, 637, 638, 653, 659, 659, 659, 660, 662, 667, 681, 686, 733, 735, 736, 738, 744, 746, 747, 750, 761, 762, 763, 763, 939, 939, 940, 941, 942, 943, 944, 946, 958, 960, 961, 962, 1196, 1199, 1224, 1225, 1227, 1229, 1232, 1243, 1251, 1264, 1273, 1275, 1320, 1320, 1321, 1323, 1337, 1351, 1365, 1372, 1394, 1405, 1416, 1418], "q = (0, 1/2, 1/2)": [60, 60, 75, 75, 83, 83, 85, 85, 101, 101, 106, 106, 116, 116, 125, 125, 133, 133, 146, 146, 156, 156, 160, 160, 167, 167, 171, 171, 172, 172, 175, 175, 185, 185, 191, 191, 198, 198, 203, 203, 208, 208, 212, 212, 212, 212, 220, 220, 222, 222, 226, 226, 226, 226, 231, 231, 238, 238, 240, 240, 247, 247, 255, 255, 259, 259, 264, 264, 267, 267, 276, 276, 282, 282, 285, 285, 288, 288, 293, 293, 298, 298, 298, 298, 306, 306, 307, 307, 310, 310, 321, 321, 322, 322, 330, 330, 335, 335, 346, 346, 349, 349, 356, 356, 370, 370, 373, 373, 381, 381, 383, 383, 393, 393, 408, 408, 417, 417, 423, 423, 425, 425, 433, 433, 438, 438, 440, 440, 448, 448, 452, 452, 459, 459, 468, 468, 482, 482, 484, 484, 497, 497, 503, 503, 526, 526, 533, 533, 544, 544, 566, 566, 576, 576, 594, 594, 600, 600, 612, 612, 613, 613, 620, 620, 623, 623, 631, 631, 639, 639, 639, 639, 650, 650, 662, 662, 662, 662, 669, 669, 741, 741, 742, 742, 745, 745, 747, 747, 762, 762, 765, 765, 936, 936, 937, 937, 944, 944, 946, 946, 957, 957, 959, 959, 1220, 1220, 1224, 1224, 1245, 1245, 1251, 1251, 1260, 1260, 1283, 1283, 1324, 1324, 1328, 1328, 1340, 1340, 1350, 1350, 1371, 1371, 1393, 1393], "q = (1/2, 1/2, 0)": [62, 62, 77, 77, 93, 93, 99, 99, 102, 102, 113, 113, 117, 117, 134, 134, 137, 137, 142, 142, 149, 149, 151, 151, 153, 153, 165, 165, 171, 171, 178, 178, 185, 185, 191, 191, 197, 197, 200, 200, 209, 209, 213, 213, 215, 215, 220, 220, 223, 223, 227, 227, 232, 232, 240, 240, 243, 243, 245, 245, 253, 253, 256, 256, 260, 260, 261, 261, 266, 266, 273, 273, 275, 275, 280, 280, 282, 282, 284, 284, 294, 294, 299, 299, 306, 306, 311, 311, 313, 313, 314, 314, 320, 320, 329, 329, 331, 331, 333, 333, 344, 344, 351, 351, 361, 361, 369, 369, 382, 382, 387, 387, 404, 404, 409, 409, 413, 413, 416, 416, 424, 424, 424, 424, 432, 432, 440, 440, 444, 444, 454, 454, 460, 460, 466, 466, 479, 479, 488, 488, 502, 502, 508, 508, 516, 516, 540, 540, 550, 550, 571, 571, 579, 579, 599, 599, 602, 602, 607, 607, 609, 609, 616, 616, 625, 625, 629, 629, 634, 634, 648, 648, 659, 659, 660, 660, 662, 662, 684, 684, 734, 734, 737, 737, 744, 744, 749, 749, 762, 762, 763, 763, 939, 939, 940, 940, 942, 942, 946, 946, 959, 959, 962, 962, 1198, 1198, 1225, 1225, 1228, 1228, 1237, 1237, 1258, 1258, 1275, 1275, 1320, 1320, 1322, 1322, 1343, 1343, 1368, 1368, 1400, 1400, 1417, 1417], "q = (0, 0, 1/2)": [64, 64, 72, 72, 84, 84, 87, 87, 97, 97, 109, 109, 113, 113, 125, 125, 136, 136, 146, 146, 154, 154, 162, 162, 165, 165, 171, 171, 172, 172, 177, 177, 184, 184, 191, 191, 199, 199, 202, 202, 207, 207, 210, 210, 211, 211, 215, 215, 221, 221, 227, 227, 230, 230, 235, 235, 240, 240, 241, 241, 246, 246, 252, 252, 257, 257, 264, 264, 273, 273, 277, 277, 280, 280, 285, 285, 290, 290, 292, 292, 294, 294, 299, 299, 304, 304, 307, 307, 313, 313, 322, 322, 326, 326, 331, 331, 332, 332, 343, 343, 349, 349, 357, 357, 368, 368, 374, 374, 380, 380, 385, 385, 394, 394, 408, 408, 417, 417, 421, 421, 426, 426, 432, 432, 439, 439, 440, 440, 447, 447, 452, 452, 458, 458, 471, 471, 480, 480, 484, 484, 497, 497, 503, 503, 526, 526, 535, 535, 541, 541, 566, 566, 577, 577, 593, 593, 600, 600, 612, 612, 613, 613, 620, 620, 626, 626, 628, 628, 639, 639, 639, 639, 651, 651, 659, 659, 664, 664, 669, 669, 741, 741, 742, 742, 745, 745, 748, 748, 762, 762, 765, 765, 936, 936, 937, 937, 944, 944, 946, 946, 957, 957, 959, 959, 1220, 1220, 1224, 1224, 1244, 1244, 1252, 1252, 1260, 1260, 1283, 1283, 1324, 1324, 1328, 1328, 1338, 1338, 1355, 1355, 1368, 1368, 1394, 1394], "q = (1/2, 1/2, 1/2)": [71, 71, 94, 94, 97, 97, 100, 100, 101, 101, 114, 114, 122, 122, 126, 126, 139, 139, 139, 139, 151, 151, 151, 151, 156, 156, 162, 162, 162, 162, 177, 177, 187, 187, 193, 193, 196, 196, 205, 205, 207, 207, 210, 210, 215, 215, 218, 218, 224, 224, 226, 226, 235, 235, 239, 239, 241, 241, 242, 242, 254, 254, 259, 259, 260, 260, 265, 265, 267, 267, 276, 276, 279, 279, 283, 283, 287, 287, 291, 291, 291, 291, 298, 298, 303, 303, 310, 310, 315, 315, 316, 316, 325, 325, 326, 326, 335, 335, 342, 342, 344, 344, 350, 350, 368, 368, 371, 371, 386, 386, 390, 390, 408, 408, 410, 410, 415, 415, 422, 422, 422, 422, 430, 430, 430, 430, 442, 442, 442, 442, 449, 449, 463, 463, 472, 472, 476, 476, 487, 487, 489, 489, 519, 519, 523, 523, 537, 537, 546, 546, 564, 564, 579, 579, 585, 585, 604, 604, 606, 606, 613, 613, 616, 616, 622, 622, 627, 627, 635, 635, 647, 647, 658, 658, 658, 658, 666, 666, 673, 673, 732, 732, 732, 732, 756, 756, 759, 759, 765, 765, 766, 766, 939, 939, 939, 939, 943, 943, 943, 943, 955, 955, 958, 958, 1223, 1223, 1226, 1226, 1235, 1235, 1240, 1240, 1261, 1261, 1264, 1264, 1318, 1318, 1319, 1319, 1342, 1342, 1364, 1364, 1385, 1385, 1393, 1393], "q = (1/2, 0, 1/2)": [74, 74, 85, 85, 96, 96, 102, 102, 106, 106, 118, 118, 120, 120, 125, 125, 134, 134, 143, 143, 148, 148, 151, 151, 157, 157, 159, 159, 165, 165, 177, 177, 184, 184, 194, 194, 199, 199, 201, 201, 207, 207, 211, 211, 214, 214, 218, 218, 219, 219, 232, 232, 233, 233, 238, 238, 243, 243, 247, 247, 251, 251, 258, 258, 262, 262, 265, 265, 270, 270, 276, 276, 279, 279, 283, 283, 285, 285, 289, 289, 293, 293, 297, 297, 302, 302, 306, 306, 309, 309, 319, 319, 323, 323, 331, 331, 336, 336, 342, 342, 347, 347, 349, 349, 367, 367, 371, 371, 385, 385, 391, 391, 406, 406, 411, 411, 415, 415, 421, 421, 424, 424, 428, 428, 431, 431, 440, 440, 444, 444, 449, 449, 462, 462, 473, 473, 477, 477, 486, 486, 493, 493, 513, 513, 526, 526, 536, 536, 549, 549, 564, 564, 579, 579, 585, 585, 604, 604, 606, 606, 613, 613, 616, 616, 623, 623, 627, 627, 634, 634, 649, 649, 652, 652, 661, 661, 666, 666, 674, 674, 732, 732, 732, 732, 756, 756, 760, 760, 762, 762, 768, 768, 939, 939, 940, 940, 943, 943, 944, 944, 955, 955, 958, 958, 1222, 1222, 1226, 1226, 1233, 1233, 1246, 1246, 1254, 1254, 1269, 1269, 1316, 1316, 1319, 1319, 1346, 1346, 1366, 1366, 1379, 1379, 1396, 1396]}, "dispersion_cm-1": {"(ζ, 0, 0)": {"ζ = 0": [0, 0, 0, 59, 70, 76, 88, 92, 97, 103, 107, 112, 115, 120, 120, 125, 131, "…", 1363, 1401, 1417, 1420, 1424], "ζ = 1/4*": [35, 46, 68, 74, 78, 81, 85, 99, 103, 105, 110, 114, 117, 121, 127, "…", 1370, 1400, 1412, 1417, 1417], "ζ = 1/2": [53, 71, 73, 84, 84, 91, 95, 99, 103, 108, 111, 112, 120, 123, 130, "…", 1372, 1394, 1405, 1416, 1418]}, "(0, ζ, 0)": {"ζ = 0": [0, 0, 0, 59, 70, 76, 89, 92, 96, 102, 107, 112, 117, 120, 120, 125, 131, 133, "…", 1363, 1417, 1419, 1420, 1422], "ζ = 1/4*": [17, 21, 33, 50, 59, 82, 85, 95, 101, 105, 106, 111, 116, 116, 121, "…", 1363, 1418, 1419, 1421, 1424], "ζ = 1/2": [34, 34, 41, 41, 62, 62, 95, 95, 103, 103, 112, 112, 113, 113, 117, 117, 133, 133, 145, 145, 151, 151, 160, 160, 162, 162, 177, 177, 179, 179, "…", 1327, 1327, 1328, 1328, 1361, 1361, 1418, 1418, 1424, 1424]}, "(0, 0, ζ)": {"ζ = 0": [0, 0, 0, 59, 70, 76, 88, 92, 96, 104, 107, 112, 115, 120, 120, 125, 131, "…", 1358, 1363, 1417, 1420, 1422], "ζ = 1/4*": [40, 48, 67, 67, 72, 75, 86, 96, 98, 106, 108, 110, 111, 115, 123, "…", 1357, 1362, 1397, 1404, 1409], "ζ = 1/2": [64, 64, 72, 72, 84, 84, 87, 87, 97, 97, 109, 109, 113, 113, 125, 125, 136, 136, 146, 146, 154, 154, 162, 162, 165, 165, 171, 171, 172, 172, "…", 1328, 1328, 1338, 1338, 1355, 1355, 1368, 1368, 1394, 1394]}}, "density_of_states": {"bin_width_cm-1": 100, "percent_of_modes": [3, 13, 20, 12, 13, 7, 10, 5, 0, 5, 0, 0, 5, 4, 1]}, "mean_frequency_cm-1": 500, "mean_frequency_by_element_cm-1": {"Li": 397, "Gd": 139, "B": 904, "O": 475}, "debye_temperature_of_the_mean_frequency_K": 960, "widest_gap_cm-1": 229, "branch_groups": [{"branches": 180, "range_cm-1": [0, 694], "kinetic_energy_percent": {"O": 48, "Li": 40}}, {"branches": 12, "range_cm-1": [730, 768], "kinetic_energy_percent": {"B": 73, "O": 24}}, {"branches": 12, "range_cm-1": [936, 963], "kinetic_energy_percent": {"O": 97}}, {"branches": 12, "range_cm-1": [1192, 1290], "kinetic_energy_percent": {"B": 73, "O": 27}}, {"branches": 12, "range_cm-1": [1314, 1424], "kinetic_energy_percent": {"B": 73, "O": 27}}], "zero_point_energy_meV_per_atom": 93.0, "vibrational_free_energy_meV_per_atom": {"50 K": 93, "100 K": 92, "200 K": 86, "298 K": 73, "600 K": 4, "1000 K": -140}, "vibrational_entropy_J_per_K_mol_atoms": {"50 K": 0.7, "100 K": 3.1, "200 K": 9.3, "298 K": 15.1, "600 K": 28.4, "1000 K": 40.0}, "isochoric_heat_capacity_J_per_K_mol_atoms": {"50 K": 1.7, "100 K": 5.8, "200 K": 12.4, "298 K": 16.3, "600 K": 21.5, "1000 K": 23.5}, "isochoric_specific_heat_at_298_K_J_per_g_K": 0.825, "mean_on_site_force_constant_N_per_m": {"Li": 73, "Gd": 245, "B": 635, "O": 314}, "rms_displacement_along_one_axis_at_298_K_Å": {"Li": 0.12, "Gd": 0.07, "B": 0.081, "O": 0.097}, "rms_displacement_along_one_axis_at_0_K_Å": {"Li": 0.085, "Gd": 0.031, "B": 0.054, "O": 0.06}, "rms_displacement_by_axis_at_298_K_Å": {"Li": {"a": 0.113, "b": 0.119, "c": 0.129}, "Gd": {"a": 0.07, "b": 0.07, "c": 0.07}, "B": {"a": 0.08, "b": 0.078, "c": 0.087}, "O": {"a": 0.094, "b": 0.09, "c": 0.109}}}, "structure": {"cell": {"a": 7.207, "b": 16.4, "c": 6.672, "beta": 105.39}, "sites": [["Li", "4e", 0.0588, 0.2042, 0.0479], ["Li", "4e", 0.0463, 0.5298, 0.1704], ["Li", "4e", 0.1933, 0.0346, 0.0556], ["Li", "4e", 0.2141, 0.7056, 0.8664], ["Li", "4e", 0.362, 0.5518, 0.9193], ["Li", "4e", 0.4288, 0.5031, 0.3243], ["Gd", "4e", 0.4194, 0.1898, 0.8477], ["B", "4e", 0.058, 0.1142, 0.6882], ["B", "4e", 0.2121, 0.6199, 0.4981], ["B", "4e", 0.4158, 0.1344, 0.3382], ["O", "4e", 0.0351, 0.5874, 0.4126], ["O", "4e", 0.0738, 0.1971, 0.726], ["O", "4e", 0.1072, 0.5772, 0.9245], ["O", "4e", 0.221, 0.0676, 0.7707], ["O", "4e", 0.2368, 0.7015, 0.5544], ["O", "4e", 0.3472, 0.1839, 0.1667], ["O", "4e", 0.3777, 0.5729, 0.538], ["O", "4e", 0.4135, 0.0521, 0.3236], ["O", "4e", 0.5035, 0.6728, 0.9733]], "relaxed_in": "r²SCAN", "starting_structure": "a measured one from the Crystallography Open Database"}, "ground_state": {"method": "r²SCAN", "program": "dft", "energy_above_hull_meV_per_atom": 6, "magnetic_order": "antiferromagnetic", "kind_of_order_is_decided_in_this_method": false}, "notes_on_the_results": {"notes": ["The zone's boundary is listed only where a wave doubles the cell. The softest mode there has 45% of its kinetic energy on Gd, 36% on O and 10% on Li.", "The forces are those of its calculated antiferromagnetic order at 0 K.", "The remaining notes are on the crystal's structure and ground state.", "The magnetic order is undecided, since the lowest states are too close to rank with confidence.", "The gap depends on the order: in r²SCAN and on the same k-points, another state, with a net moment of 3.5 μB per formula unit, has a gap that is 0.06 eV narrower."]}, "run_times": {"this_property": ["r²SCAN single point, 514 runs (spin-polarised): from 29 s (76 atoms, 24 k-points) to 7.2 min (152 atoms, 12 k-points) on 16 vCPUs, summing to 21 h.", "PBEsol single point, 2 runs (76 atoms, spin-polarised): 37 s (60 k-points) and 45 s (20 k-points) on 16 vCPUs.", "PBEsol relaxation (76 atoms, 20 k-points, spin-polarised, 5 steps): 78 s on 16 vCPUs (Intel Xeon).", "PBEsol single point with band energies, 2 runs (76 atoms, 60 k-points, spin-polarised): 2.8 min (bands at 10 k-points) and 3.2 min (bands at 48 k-points) on 16 vCPUs (Intel Xeon).", "PBEsol DFPT permittivity and Born charges with their ground state (76 atoms, 20 k-points, further k-points of its own for the field's response, spin-polarised): 3.8 min on 16 vCPUs (Intel Xeon).", "phonopy, phonon spectrum and thermal properties from given force constants (76 atoms): 72 s on 4 vCPUs (Intel Xeon).", "phonopy, phonon density of states from given force constants (76 atoms): 9 s on 4 vCPUs (Intel Xeon).", "phonopy, phonon dispersion from given force constants (76 atoms): 6 s on 4 vCPUs (Intel Xeon).", "Together these used 337 vCPU-hours."]}}